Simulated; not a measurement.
{"formula": "ZnIn4P4S", "space_group": "R3m", "property": "core-level shift in X-ray photoemission", "of": {"line": "P 2p", "reference": "CoP, in space group 62"}, "method": {"name": "r²SCAN without spin–orbit coupling, with a core electron taken out of one atom in a supercell of 160 atoms, and the valence electrons relaxed (ΔSCF). Our own script subtracts the reference crystal's result", "program": "VASP 6.6.1, with our DFT code and pydefect 0.10.1 for a charged supercell's images", "known_error": "In our tests on 31 lines of mostly covalent crystals with a gap and no oxygen or halogen, it missed the measured shifts by 0.3 eV on average, usually too high, and by about 0.9 in diamond, AlN and ZnS, while in ionic oxides most shifts were about 1 eV too high."}, "notes": ["The hole leaves the supercell charged. The screening part includes a correction of +0.15 eV for its periodic images, with the electrons' permittivity of 8.5 to 8.8 that our DFT code gives in r²SCAN.", "Counted from the valence band's top, as the known error's measurements of such crystals are too, a shift tells as much of that top as of the atom's charge. Counted from the Fermi level, as most spectra are, the line would lie higher by up to that top's real distance from the conduction band. The top is r²SCAN's, whose error differs between kinds of state, so a small shift between two crystals with unlike tops may be the functional's.", "The sites of P are numbered as the structure lists them, and a value without a site is the mean over its atoms.", "A positive shift is a higher binding energy than the reference's. The initial-state part is from the level's depth in the ground state, and the screening part is positive where the hole is screened less well than in the reference. Satellites, vibrations and surfaces are left out.", "The level's depth is from the crystal's own cell, and the screening part from two runs of the supercell with the same settings, with the hole and without. There the hole's atom is a species of its own, and the others may have softer PAW files.", "The reference was calculated at its measured structure."], "caution": "The crystal's structure or ground state is in some doubt; see the notes after the results.", "values": {"binding_energy_from_the_valence_band_top_eV": 127.74, "binding_energy_shift_eV": -1.76, "initial_state_part_eV": -2.14, "screening_part_eV": 0.38, "binding_energy_from_the_valence_band_top_by_site_eV": {"P1": 127.42, "P2": 128.06, "P3": 127.63, "P4": 127.84}, "binding_energy_shift_by_site_eV": {"P1": -2.08, "P2": -1.44, "P3": -1.87, "P4": -1.66}, "initial_state_part_by_site_eV": {"P1": -2.5, "P2": -1.82, "P3": -2.23, "P4": -2.01}, "screening_part_by_site_eV": {"P1": 0.42, "P2": 0.38, "P3": 0.36, "P4": 0.36}, "counted_from": "the valence band's top", "reference_counted_from": "the Fermi level"}, "structure": {"cell": {"a": 4.113, "c": 50.026}, "sites": [["Zn", "3a", 0, 0, 0], ["In", "3a", 0, 0, 0.2001], ["In", "3a", 0, 0, 0.3966], ["In", "3a", 0, 0, 0.6015], ["In", "3a", 0, 0, 0.7983], ["P", "3a", 0, 0, 0.0461], ["P", "3a", 0, 0, 0.2513], ["P", "3a", 0, 0, 0.4478], ["P", "3a", 0, 0, 0.8495], ["S", "3a", 0, 0, 0.6516]], "relaxed_in": "r²SCAN+rVV10", "starting_structure": "a calculated one, made by putting other elements into a structure from the Materials Project or the Crystallography Open Database and relaxing it with the learned potential PET-OMat"}, "ground_state": {"method": "r²SCAN+rVV10", "program": "our DFT code", "energy_above_hull_meV_per_atom": 38, "magnetic_order": "none"}, "notes_on_the_results": {"notes": ["The remaining notes are on the crystal's structure and ground state.", "At its size, the gap in r²SCAN+rVV10 is typically 20 to 40% too narrow, by our tests, and can be under half the real one."]}, "run_times": {"this_property": ["Our DFT code, r²SCAN DFPT permittivity and Born charges with their ground state (10 atoms, 169 k-points, 675-point k-mesh for the density and further k-points of its own for the field's response): 91 s on 16 vCPUs (AMD EPYC).", "pydefect, image-charge correction: 3 s on 4 vCPUs (AMD EPYC).", "Its runs, timed or not, include those on its reference."]}}